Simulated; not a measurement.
{"step": "SiIOCH3* → SiOCH3* + I*", "face": "HfSi(210)", "about": "Part of a network of reactions for the thermal atomic layer deposition of HfSi on itself. The slab was cut from the crystal at rev-vdW-DF2's lattice (a = 6.878, b = 3.778, c = 5.234 Å), and is 6.0 Å thick, with its lowest 42% of atoms held and Si outermost. In rev-vdW-DF2 it had the lowest surface energy of 39 endings of 9 low-index faces that aren't polar, each in its smallest cell, at chemical potentials midway between those of the film's equilibria with its two neighbouring solids. In rev-vdW-DF2's tests of this slab with Cl, CO and an adatom, a finer k-mesh than the energies' moved an energy of adsorption by up to 0.004 eV (0.2%), a wider cell (where the site was the same) by 0.009 eV (0.5%), and more held layers by 0.07 eV (4.1%), where the percentages are of those energies' mean size.", "method": "Plane-wave PAW DFT in our DFT code. rev-vdW-DF2 made the structures and vibrations, from starts that learned potentials proposed, and r²SCAN+rVV10, optB88-vdW and RPBE are single points on those structures. optB88-vdW is close kin to rev-vdW-DF2, so their agreement shows little, and RPBE has no dispersion, so it binds large fragments too weakly. A star marks what is adsorbed. Each fragment is alone in its cell on a clean face, where a film that grows is crowded and rough. Energies are electronic, with no zero-point energy unless they say so. The slab is Hf24Si24, with its lowest 20 atoms held, in a cell of 1.07 nm² by 22.5 Å, with a dipole correction. Its k-mesh is 2×2 shifted for structures and 3×3 for energies, which are extrapolated from a Gaussian smearing of 0.2 eV. Each energy had a search for lower electronic states. rev-vdW-DF2's also tested for a magnet, and the other methods have spin only where it found one. Wavenumbers are with the slab held still, so by the reduced mass the stretch of a bond to one of its atoms is too low, by up to about half where that atom is much the lighter. Reactants and products are each at their lowest found, and apart, from runs that aren't among those timed here. Atoms count as bonded within 1.22 times the sum of their covalent radii plus 0.1 Å, and hollows of different stacking aren't told apart.", "search": "The learned potential PET-MAD began 18 scans and 40 guesses with the bonds half made, and refined the lowest, which it also tried at 24 other places. Another learned potential climbed from 32 copies of the lowest tops. DFT tried 3 of the lowest paths, and a lower one may exist. Moves between sites and conformers are taken to be faster than the step. One calculator jumped between all these structures, which is the likely cause of any warning on its trajectory's energy.", "known_errors": ["Against 15 barriers of small molecules on Ru, Rh, Ir and NiAl, derived from measurements (three are those of functionals that match molecular beams, one of them RPBE), the mean absolute error was 0.41 eV (46% of the mean size) in rev-vdW-DF2, 0.50 (55%) in r²SCAN+rVV10, 0.35 (39%) in optB88-vdW and 0.16 (18%) in RPBE. On average rev-vdW-DF2 put the 7 from the gas 0.56 eV (77%) too low, the 5 splittings on the surface 0.29 eV (31%) too low and the 3 recombinations 0.28 eV (22%) too high. In rev-vdW-DF2, 29 differences between them of over 0.2 eV (0.87 on average) were 58% off, and 86% had the right sign. So rev-vdW-DF2 missed our pass mark (0.2 eV and 25%, with differences under 50% off and 85% right in sign). RPBE met it. Trends between faces are barely tested. No measured case had a halogen, a precursor or a large ligand, or was on Mo or a silicide.", "A random 162 steps were searched again on PET-MAD alone, about three times as hard and from another seed. In rev-vdW-DF2 its top was over 0.1 eV lower (about 14% of a typical barrier) in 24, and that much higher in 11. Only 10 of the lower ones were converged saddles that lead to the products, and those were at most 0.5 eV lower.", "As a test of the program alone, VASP made r²SCAN+rVV10 single points on the same structures for 1099 steps of smaller fragments without spin. Its barriers differed from our DFT code's by a mean 0.004 eV (0.6% of their mean size), and by at most 0.03."], "outcome": "The top is a saddle that was converged on DFT's forces, with a negative curvature along its mode. DFT relaxations from its two sides gave the structures before and after it. Those could stop at 0.05 eV/Å, so either may be a shelf and no true minimum.", "top_above_the_reactants_eV": {"rev-vdW-DF2": 0.1, "r²SCAN+rVV10": 0.13, "optB88-vdW": 0.06, "RPBE": 0.08, "range": "0.07 eV, of values near zero (0.07 eV without RPBE)"}, "reaction_energy_eV": {"rev-vdW-DF2": -0.04, "r²SCAN+rVV10": -0.04, "optB88-vdW": -0.09, "RPBE": -0.16, "range": "0.12 eV, of values near zero (0.05 eV without RPBE)", "signs": "agree"}, "rates": {"about": "By transition-state theory, at kT/h over the highest in free energy of the top and the two sides, with no tunnelling, diffusion or count of equivalent paths. Where two fragments meet, a constant is per site, and is to be multiplied by both coverages. The adsorbate's atoms vibrate harmonically on a rigid slab, with imaginary modes and those under 50 cm⁻¹ raised to that, which understates the entropy of what is loosely bound.", "°C": [200, 300, 400], "forward": {"rev-vdW-DF2_zero_point_change_to_the_top_eV": -0.01, "rev-vdW-DF2_prefactor_over_the_top_at_300_°C_per_s": "4.2e+12", "log10_rate_constant_per_s": {"rev-vdW-DF2": [11.6, 11.8, 12.0], "r²SCAN+rVV10": [11.3, 11.6, 11.8], "optB88-vdW": [12.1, 12.2, 12.3], "RPBE": [11.9, 12.0, 12.1], "range": [0.8, 0.6, 0.5], "range_without_RPBE": [0.8, 0.6, 0.5]}}, "backward": {"rev-vdW-DF2_zero_point_change_to_the_top_eV": -0.01, "rev-vdW-DF2_prefactor_over_the_top_at_300_°C_per_s": "6.8e+12", "log10_rate_constant_per_s": {"rev-vdW-DF2": [11.5, 11.7, 11.9], "r²SCAN+rVV10": [11.1, 11.5, 11.7], "optB88-vdW": [11.3, 11.6, 11.8], "RPBE": [10.4, 10.8, 11.1], "range": [1.1, 0.9, 0.8], "range_without_RPBE": [0.4, 0.2, 0.2]}}}, "in_rev-vdW-DF2": {"apart": {"SiIOCH3*": "O to 1 Hf; Si to 2 Hf; I to 1 Hf", "SiOCH3*": "O to 1 Hf; Si to 2 Hf and 1 Si", "I*": "I to 1 Hf"}, "along_the_path": {"before": {"eV_against_the_top_on_the_structures_mesh": -0.1, "parting_Si6–I7_Å": 2.74, "bonded": "O to 1 Hf; Si to 2 Hf; I to 1 Hf"}, "top": {"eV_against_the_top_on_the_structures_mesh": 0.0, "parting_Si6–I7_Å": 3.48, "bonded": "O to 1 Hf; Si to 2 Hf and 1 Si; I to 1 Hf"}, "after": {"eV_against_the_top_on_the_structures_mesh": -0.03, "parting_Si6–I7_Å": 4.12, "bonded": "O to 1 Hf; Si to 2 Hf and 1 Si; I to 1 Hf"}}, "at_the_top": {"bonds_to_the_slab_Å": {"O5–Hf(s)": [2.2], "Si6–Hf(s)": [2.65, 2.95], "Si6–Si(s)": [2.7], "I7–Hf(s)": [2.83]}, "own_bonds_Å": {"C1–H2": 1.1, "C1–H3": 1.1, "C1–H4": 1.1, "C1–O5": 1.45, "O5–Si6": 1.76}, "bader_charge_e": -0.81, "bader_charges_e": {"C1": 0.45, "H2": 0.04, "H3": 0.03, "H4": 0.04, "O5": -1.37, "Si6": 0.55, "I7": -0.55}, "work_function_eV": {"clean": 4.4, "with_it": 4.33}, "d_band_centre_of_the_bonded_atoms_when_clean_eV": 1.4, "largest_move_of_a_slab_atom_Å": 0.24, "wavenumbers_cm-1": "64i 31 40 67 103 115 117 175 188 217 335 543 995 1129 1153 1418 1428 1439 2941 3024 3041", "structure_Å": "C1 0.00 0.00 3.02; H2 -1.09 0.14 2.97; H3 0.41 0.53 3.89; H4 0.24 -1.07 3.07; O5 0.60 0.54 1.82; Si6 1.15 2.19 1.57; I7 -1.73 3.88 2.56; Hf(s) 0.70 -0.05 -0.30; Hf(s) 1.35 3.21 -0.87; Si(s) 3.09 1.20 -0.02; Hf(s) -1.67 4.55 -0.20"}}, "run_times": ["a search for a fragment's poses with the learned potential PET-MAD (55 atoms): 478 s on 16 vCPUs (Intel Xeon).", "a search for a step's saddles with the learned potential PET-MAD (55 atoms): 514 s on 16 vCPUs (AMD EPYC).", "rev-vdW-DF2 search for a saddle and its ends in our DFT code, with the learned potential PET-MAD choosing the steps (55 atoms): 663 s on 16 vCPUs (Intel Xeon).", "rev-vdW-DF2 relaxation of a slab in our DFT code (48 atoms): 69 s on 16 vCPUs (Intel Xeon).", "rev-vdW-DF2 single point on a slab in our DFT code, with a search for lower electronic states, 3 runs (48 to 55 atoms): 25 to 248 s each on 16 vCPUs (AMD EPYC, Intel Xeon).", "r²SCAN+rVV10 single point on a slab in our DFT code, with a search for lower electronic states, 2 runs (48 to 55 atoms): 90 to 126 s each on 16 vCPUs (AMD EPYC).", "optB88-vdW single point on a slab in our DFT code, with a search for lower electronic states, 2 runs (48 to 55 atoms): 40 to 50 s each on 16 vCPUs (AMD EPYC).", "RPBE single point on a slab in our DFT code, with a search for lower electronic states, 2 runs (48 to 55 atoms): 24 to 38 s each on 16 vCPUs (AMD EPYC, Intel Xeon).", "searches for saddles and their ends with a learned potential, and not DFT (55 atoms): 30 s on one shared H100.", "rev-vdW-DF2 force constants of an adsorbate by finite differences in our DFT code, 2 runs (55 atoms): 254 to 322 s each on 16 vCPUs (AMD EPYC, Intel Xeon)."]}